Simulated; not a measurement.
{"formula": "VRh3Zn2", "space_group": "P4/mmm", "property": "optical response and colour of a metal", "method": {"name": "r²SCAN", "program": "dft", "known_error": "In our tests on 21 metals, its reflectance near 633 nm missed the measured one by 4 percentage points in the median, but by 19 to 28 in copper, TiN and AuAl₂, and in an earlier test by 38 in VN."}, "notes": ["The spectrum is that of independent particles, without local fields or spin–orbit coupling. The free electrons' damping isn't calculated, but taken as 0.1 eV. The transitions between bands are smeared by 0.1 eV, and their lifetimes, which would smooth peaks and dips, are left out.", "A reflectance is a flat surface's at normal incidence, and the colour is that of its mirror reflection in daylight. They and ε are means over polarisations. The film is free-standing and has that mean ε, and the sunlight is AM1.5G. The sphere is far smaller than the wavelength, and a value for a range is a mean over photon energy. The dip is the lowest clear local minimum from 390 to 750 nm, and its place is only rough.", "These are the figures of the magnetic order that is given, and can change much with that order. The plasma energy and colour can be far off if the moments are false. Its magnetic order, with its orbitals, has less symmetry than the structure, and so adds to any difference between polarisations. Domains, or warmth, would average that part out.", "The lowest plasmon is taken as the first energy at which ε₁ rises through zero with an ε₂ under 2, or under 5 if that zero is sharp. The strongest peak of energy loss can lie far higher. Over 8 eV ε₁ often grazes zero, so the plasmon can be many eV wide, and another zero could have counted. Its energy hasn't been tested against measurement.", "The remaining notes are on the crystal's structure and ground state.", "r²SCAN can give a metal moments that are too large, or that the real one lacks, and can choose the wrong order."], "caution": "The crystal's structure or ground state is in some doubt; see the notes after the results.", "values": {"unscreened_plasma_energy_of_free_electrons_eV": 3.57, "polarisation_of_plasmon_and_onset": "across c", "lowest_plasmon_eV": 13.05, "interband_onset_eV": null, "reflectance_percent": {"450 nm": 58, "550 nm": 59, "633 nm": 56, "650 nm": 56}, "permittivity_at_633_nm": {"ε1": 7.9, "ε2": 29}, "dip_in_reflectance": {"wavelength_nm": 700, "reflectance_percent": 55}, "interband_ε2": {"0.5 eV": 66, "0.75 eV": 45, "1 eV": 39, "1.25 eV": 32, "1.5 eV": 28, "2 eV": 29, "3 eV": 19, "5 eV": 6.7}, "colour_CIELAB": {"L*": 81, "a*": -3, "b*": 1, "C*": 3}, "sunlight_absorbed_by_an_opaque_piece_percent": 41, "daylight_through_a_10_nm_film_percent": 14, "width_of_hyperbolic_range_eV": null, "absorption_of_a_small_sphere_in_water_um2_per_um3": {"400 to 700 nm": 10, "700 to 1350 nm": 4.3}, "mean_interband_ε2_from_800_to_2500_nm": 40}, "structure": {"cell": {"a": 3.016, "c": 8.851}, "sites": [["V", "1a", 0, 0, 0], ["Rh", "1d", 0.5, 0.5, 0.5], ["Rh", "2h", 0.5, 0.5, 0.162], ["Zn", "2g", 0, 0, 0.3375]], "relaxed_in": "r²SCAN", "starting_structure": "a calculated one from the Alexandria database"}, "ground_state": {"method": "r²SCAN", "program": "dft", "energy_above_hull_meV_per_atom": 38, "magnetic_order": "antiferromagnetic", "kind_of_order_is_decided_in_this_method": false}, "notes_on_the_results": {"notes": ["The free electrons' plasma energy is 3.57 eV (3.7 across c and 3.4 along c). The plasmon is given for light polarised across c, where the crystal conducts best. That polarisation's ε₁ first rises through zero at 1.00 eV, but with an ε₂ of 36 that is too damped to count as a plasmon. The lowest zero that is sharp, or has little loss, is the plasmon at 13.05 eV.", "For light polarised across c, the ε₂ of the transitions between bands is already over 1 at 0.3 eV, the lowest energy that is looked at, so no onset is given. A clear window, in which it stays under 1 just above the plasmon, is looked for only where the plasmon lies under 5 eV.", "At 633 nm, depending on the polarisation, the reflectance runs from 54 to 58%, a contrast of 4 points.", "The absorption of a small sphere of it in water has no strong, clear peak between 0.5 and 5 eV, but rises to 79 μm² per μm³ by 5 eV. The sphere's plasmon needs ε₁ near −3.5 and a small ε₂.", "From 0.3 eV, the lowest energy that is looked at, to 1.11 eV, ε₁ is negative for one polarisation and positive for another, and that is the widest of several such stretches. But to count as hyperbolic it has to be larger in size than ε₂ in both, and no such range is 0.05 eV wide. Within that stretch it comes nearest at 0.39 eV, where ε is −30 + 90i across c and −24 + 94i along c.", "The order of its spins splits polarisations that the structure makes alike, so its contrast between polarisations and any hyperbolic range may owe something to that order, and aren't given as values.", "The remaining notes are on the crystal's structure and ground state.", "The crystal lies 38 meV per atom above another structure of this formula, one built by analogy with a form of Rh₃Zn₂Si, in space group Cmmm.", "The magnetic order is undecided, since the lowest states are too close to rank with confidence.", "In its magnetic order, a distortion strains the crystal by up to 2.8%, which is averaged out in the structure that is given."]}, "run_times": {"this_property": ["r²SCAN single point with independent-particle optics (12 atoms, 576 k-points, 91 empty bands, k·p interpolation between the k-points, spin-polarised): 39 min on 16 vCPUs (AMD EPYC)."]}}